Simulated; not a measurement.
{"formula": "MgAl2Te4", "space_group": "P-42m", "property": "band gap", "method": {"name": "HSE06, without phonons or spin–orbit coupling, but for the values that name the coupling", "program": "dft", "known_error": "In our tests on 150 semiconductors to which it gave 1 to 4 eV, HSE06 missed the measured gap by 0.3 eV on average, and was up to about 1 eV too narrow in ionic ones."}, "notes": ["HSE06's band edges were sought on its k-mesh, at points where the ground state's bands lie at or near their edges, and where its own levels pointed to a narrower gap. So a place that symmetry doesn't fix is usually taken from those bands, and is only rough.", "The change that spin–orbit coupling makes to the gap is from HSE06 made self-consistent with it.", "In our tests on 16 gaps under 4 eV, HSE06 with the coupling was 0.2 eV narrower than measured on average, and it can be 1 eV narrower in an ionic crystal.", "Coordinates of k are in the reciprocal axes of the conventional cell."], "caution": "The crystal's structure or ground state is in some doubt; see the notes after the results.", "values": {"band_gap_eV": 2.34, "gap_type": "indirect", "valence_top_at": "near k = (0.25, 0.25, 0)", "conduction_bottom_at": "Γ", "least_direct_gap_eV": 2.38, "least_direct_gap_at": "Γ", "band_gap_with_spin_orbit_eV": 2.12, "gap_type_with_spin_orbit": "direct, or nearly so", "least_direct_gap_with_spin_orbit_eV": 2.12}, "structure": {"cell": {"a": 5.962, "c": 6.309}, "sites": [["Mg", "1a", 0, 0, 0], ["Al", "2f", 0.5, 0, 0.5], ["Te", "4n", 0.2708, 0.2708, 0.2485]], "relaxed_in": "r²SCAN+rVV10", "starting_structure": "a calculated one from the Alexandria database"}, "ground_state": {"method": "r²SCAN+rVV10", "program": "dft", "energy_above_hull_meV_per_atom": 17, "band_gap_eV": 2.01, "band_gap_with_spin_orbit_eV": 1.83, "magnetic_order": "none"}, "notes_on_the_results": {"notes": ["The remaining notes are on the crystal's structure and ground state.", "The crystal lies 17 meV per atom above another structure of this formula, one built by analogy with a form of ZnAl₂Te₄, in space group I-4."]}, "run_times": {"this_property": ["HSE06 single point with band energies, 2 runs (7 atoms): 5 s (3×3×3 k-mesh, bands at 1 k-point) and 13 s (54 k-points, bands at 4 k-points) on 16 vCPUs (AMD EPYC).", "HSE06+SOC single point with band energies (7 atoms, 3×3×3 k-mesh, bands at 1 k-point): 34 s on 16 vCPUs (AMD EPYC).", "Together these used 14 vCPU-minutes."]}}